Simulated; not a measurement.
{"formula": "TlCeHgTe3", "space_group": "Cmcm", "property": "magnetic ground state among collinear orders", "method": {"name": "r²SCAN+rVV10", "program": "dft", "known_error": "On compounds of Ce, Yb and the actinides in our tests, it told rightly whether a magnet has a net moment or is an antiferromagnet in 29 of 41, and gave moments to 30 of 43 that have no magnetic order. Its competing phases and elements may have used any of our builds. Put on one zero, their energies agreed within 0.13 meV per atom in nine of ten, but about one magnetic run in fifty ended in another state."}, "notes": ["The moments are spins alone, and a site's is that within a sphere whose radius is about 0.4 of its atom's shortest bond.", "The values with spin–orbit coupling rest on a further run, with no atom moved and the spins started along c. All the others leave it out. A small change in Ce's spin doesn't show that the coupling matters little.", "r²SCAN leaves the 4f electron of trivalent Ce at the Fermi level, which can make an insulator a metal. A partly filled 4f shell has several states in r²SCAN, and a calculation can end in one that is up to 0.1 eV per atom above the lowest.", "The moment on Ce is the spin alone, without the orbital moment, which opposes the spin and is usually larger."], "caution": "Some of these results are doubtful; see the notes after them.", "values": {"magnetic_order": "antiferromagnetic", "kind_of_order_is_decided_in_this_method": true, "net_moment_μB_per_formula_unit": 0.0, "site_moments_μB": {"Ce": [1.05, -1.05]}, "with_spin_orbit": {"sizes_of_spin_moments_μB": {"Ce": 1.04}}, "without_it_on_the_same_k_points": {"sizes_of_spin_moments_μB": {"Ce": 1.05}}, "list_of_orders": [{"order": "spins opposed in half of the Ce–Ce pairs at 4.53 Å and half at 5.92 Å", "energy_meV_per_magnetic_atom": -67}, {"order": "the ground state's order (spins opposed in all of the Ce–Ce pairs at 4.53 Å and all at 5.92 Å)", "energy_meV_per_magnetic_atom": -1.6}, {"order": "spins opposed in all of the Ce–Ce pairs at 4.53 Å and half at 5.92 Å", "energy_meV_per_magnetic_atom": -1.2}, {"order": "spins opposed in all of the Ce–Ce pairs at 4.53 Å and none at 5.92 Å", "energy_meV_per_magnetic_atom": -0.6}, {"order": "parallel spins", "energy_meV_per_magnetic_atom": 0}]}, "structure": {"cell": {"a": 4.533, "b": 15.134, "c": 11.839}, "sites": [["Tl", "4c", 0, 0.2408, 0.25], ["Ce", "4a", 0, 0, 0], ["Hg", "4c", 0, 0.5351, 0.25], ["Te", "4c", 0, 0.9154, 0.25], ["Te", "8f", 0, 0.357, 0.5567]], "relaxed_in": "r²SCAN+rVV10", "starting_structure": "a calculated one from the Open Quantum Materials Database"}, "ground_state": {"method": "r²SCAN+rVV10", "program": "dft", "energy_above_hull_meV_per_atom": 0}, "notes_on_the_results": {"notes": ["By their coarse meshes of k-points, the list's energies can be several meV off.", "Spins are opposed in all of the Ce–Ce pairs at 4.53 Å and in all at 5.92 Å. The spins form alternating (112) layers, 3.5 Å apart.", "This is the lowest state found from 11 collinear starts. The list's distances and energies, per Ce, are from rougher runs with fewer k-points, on the structure relaxed from parallel spins. With the full k-points, and relaxed only where that promised a gain, this state lies 1.7 meV per Ce below parallel spins. Relaxing this order promised next to no gain, so its structure is the one to which the parallel start relaxed. The order that is lowest in the list ends 1.5 meV per Ce above this one. The list leaves out further states, from −0.4 up.", "The list's differences are far larger than the final runs', so its states probably have other fillings of the orbitals, and those differences aren't couplings of the spins.", "Beside the open 4f shell of trivalent Ce, the gap in r²SCAN+rVV10 usually opens at the 4f levels, and one of this size was typically a third of HSE06's in our tests."]}}